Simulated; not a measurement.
{"formula": "SrAl4Sb2O12", "space_group": "I4/m", "property": "Seebeck coefficient against doping and temperature", "of": {"carriers": "electrons"}, "method": {"name": "Boltzmann equation at a constant relaxation time, on r²SCAN's bands with spin–orbit coupling", "program": "The DFT code and BoltzTraP2 26.3.1", "known_error": "In our only tests with gaps over 1 eV in r²SCAN, on three oxides and TiCoSb, whose gaps reach 2.2 eV, it fell short of all 14 measured coefficients, typically by a third."}, "notes": ["BoltzTraP2 interpolated the bands from 60 k-points that symmetry leaves distinct, and misses further points near the edges by about 1 meV.", "Each mass is that of one parabolic band with as many electrons and the same conductivity or Seebeck coefficient.", "The values without an axis are for grains of all orientations side by side.", "While one sign of carrier conducts, the coefficient depends on how the relaxation time changes with energy, and not on its length. The second set of values has scattering in proportion to the density of states, which in doped crystals missed measurements by more, nearly always falling short, and sometimes had the wrong sign.", "The highest power factor is sought among the dopings of 10¹⁷ to 10²¹ per cm³ that give the coefficient the carriers' own sign, and leave the Fermi level within 0.5 eV of the gap.", "Doping only moves the Fermi level in the static crystal's bands, which is crude at 10²¹ per cm³. Phonon drag and polarons are left out, and whether the crystal can be so doped or so heated isn't calculated.", "The remaining notes are on the crystal's structure and ground state.", "The gap in r²SCAN is typically 20 to 30% too narrow, by our tests."], "caution": "Some of these results are doubtful; see the notes after them.", "values": {"net_doping_per_cm3": [1e+18, 1e+19, 1e+20, 1e+21], "seebeck_coefficient_microvolt_per_K": {"300 K": [-388, -199, -62, null], "600 K": [-479, -284, -114, null], "900 K": [-533, -337, -156, null]}, "seebeck_coefficient_with_scattering_by_density_of_states_microvolt_per_K": {"300 K": [-337, -155, -36, null], "600 K": [-427, -234, -74, null], "900 K": [-478, -283, -107, null]}, "seebeck_coefficient_by_axis_microvolt_per_K": {"a": {"300 K": [-388, -199, -62, null], "600 K": [-479, -284, -114, null], "900 K": [-533, -337, -156, null]}, "c": {"300 K": [-388, -199, -62, null], "600 K": [-479, -284, -114, null], "900 K": [-533, -337, -156, null]}}, "conductivity_over_relaxation_time_1e18_per_ohm_m_s": {"300 K": [0.062, 0.62, 5.7, null], "600 K": [0.059, 0.59, 5.5, null], "900 K": [0.056, 0.56, 5.3, null]}, "conductivity_over_relaxation_time_by_axis_1e18_per_ohm_m_s": {"a": {"300 K": [0.06, 0.59, 5.5, null], "600 K": [0.057, 0.57, 5.3, null], "900 K": [0.054, 0.54, 5.1, null]}, "c": {"300 K": [0.066, 0.66, 6.1, null], "600 K": [0.063, 0.63, 5.9, null], "900 K": [0.06, 0.6, 5.7, null]}}, "fermi_level_above_the_conduction_band_bottom_eV": {"300 K": [-0.05, 0.02, 0.17, null], "600 K": [-0.16, -0.03, 0.15, null], "900 K": [-0.29, -0.1, 0.13, null]}, "conductivity_mass_in_electron_masses": {"300 K": [0.45, 0.46, 0.49, null], "600 K": [0.48, 0.48, 0.51, null], "900 K": [0.5, 0.5, 0.53, null]}, "seebeck_mass_in_electron_masses": {"300 K": [0.44, 0.44, 0.45, null], "600 K": [0.45, 0.45, 0.46, null], "900 K": [0.45, 0.45, 0.46, null]}, "highest_power_factor_over_relaxation_time_1e10_W_per_m_K2_s": {"300 K": 2.7, "600 K": 7.4, "900 K": 13}, "doping_at_that_power_factor_per_cm3": {"300 K": 3e+19, "600 K": 7e+19, "900 K": 1e+20}, "seebeck_coefficient_at_that_power_factor_microvolt_per_K": {"300 K": -131, "600 K": -136, "900 K": -140}, "gap_of_these_bands_eV": 4.23}, "structure": {"cell": {"a": 9.792, "c": 8.779}, "sites": [["Sr", "4e", 0, 0, 0.224], ["Al", "16i", 0.1489, 0.3334, 0.1658], ["Sb", "8h", 0.1648, 0.6488, 0], ["O", "8h", 0.1489, 0.1981, 0], ["O", "8h", 0.1584, 0.4513, 0], ["O", "16i", 0.0395, 0.6679, 0.174], ["O", "16i", 0.1543, 0.1986, 0.3304]], "relaxed_in": "r²SCAN", "starting_structure": "a guess, made by putting other elements into another crystal's structure, and relaxing or resizing it with learned potentials"}, "ground_state": {"method": "r²SCAN", "program": "dft", "energy_above_hull_meV_per_atom": 1, "magnetic_order": "none"}, "notes_on_the_results": {"notes": ["The bands have a gap of 4.23 eV, against a gap of 4.23 eV without spin–orbit coupling.", "Within 0.3 eV of their bottom, the conduction bands have minima at Γ (one valley).", "A null Seebeck coefficient at one doping is where the Fermi level would lie over 0.5 eV beyond the gap, which wasn't calculated."]}, "run_times": {"this_property": ["r²SCAN+SOC single point with band energies, 3 runs (38 atoms, 3×3×3 k-mesh): from 52 s (bands at 21 k-points) to 60 s (bands at 18 k-points) on 16 vCPUs (Intel Xeon), summing to 2.8 min.", "BoltzTraP2, band interpolation and Boltzmann transport (38 atoms, 21 bands, 60 irreducible k-points): 9 s on 4 vCPUs (Intel Xeon).", "BoltzTraP2, band interpolation and search for valleys (38 atoms, 21 bands, 60 irreducible k-points): 3 s on 4 vCPUs (Intel Xeon).", "Together these used 46 vCPU-minutes."]}}